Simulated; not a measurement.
{"formula": "CdCrO4", "space_group": "Cmcm", "property": "phonon spectrum", "method": {"name": "harmonic phonons by finite displacements in r²SCAN", "program": "The DFT code for the forces and phonopy 4.13 for the interpolation, with our own scripts for the force constants and sums", "known_error": "In our tests of r²SCAN on insulators without moments, the highest optical frequency at Γ, without any longitudinal shift, was typically 1.3% from the measured one (91 crystals) and the entropy at 298 K 1.2% (62), with nine in ten within about 6 and 4%, but one soft polar mode was 30% too low."}, "notes": ["The force constants are from frozen waves at 8 distinct wavevectors, on a superlattice that is at least 11 Å across.", "The LO–TO splitting is from Born charges and ε∞ found by perturbation theory with r²SCAN.", "The optical frequencies at Γ are without the shift of the longitudinal modes.", "The sums over the modes are given whether or not the crystal survives to each temperature, and leave out anharmonicity and thermal expansion.", "An instability between the calculated wavevectors could be missed, as could a weak one to a uniform strain.", "The Debye temperature is that of a Debye spectrum with the same mean frequency, and can lie far from the usual one, which rests on the sound waves.", "The dispersion's lines are in the reciprocal axes of the conventional cell, and run from Γ up to the wave that doubles the primitive cell. A point with * is interpolated, which is least sure for the lowest branches, and can make a real mode imaginary. At ζ = 0 the longitudinal modes have their shift for that direction.", "Wavevectors q are in the reciprocal axes of the conventional cell. After ≡ comes the shortest equivalent one.", "The remaining notes are on the crystal's structure and ground state.", "The gap in r²SCAN is typically 20 to 30% too narrow, by our tests."], "structure": {"cell": {"a": 5.678, "b": 8.697, "c": 6.963}, "sites": [["Cd", "4a", 0, 0, 0], ["Cr", "4c", 0, 0.361, 0.25], ["O", "8f", 0, 0.2555, 0.0596], ["O", "8g", 0.2424, 0.4709, 0.25]], "relaxed_in": "r²SCAN", "starting_structure": "a calculated one from the Materials Project"}, "values": {"has_imaginary_modes": false, "highest_frequency_cm-1": 1017, "optical_frequencies_at_gamma_cm-1": [77, 80, 98, 101, 126, 134, 138, 144, 169, 188, 194, 197, 201, 274, 295, 350, 372, 377, 378, 391, 398, 400, 401, 422, 428, 796, 822, 858, 859, 949, 951, 961, 983], "highest_longitudinal_frequency_at_gamma_cm-1": 1017, "frequencies_at_zone_boundary_cm-1": {"q = (1, 0, 0) ≡ (0, 1, 0)": [44, 46, 77, 81, 97, 114, 115, 140, 143, 148, 155, 165, 175, 194, 196, 202, 212, 264, 361, 365, 369, 369, 375, 393, 405, 416, 435, 470, 807, 834, 884, 886, 962, 975, 976, 1009], "q = (1/2, 1/2, 0)": [51, 55, 68, 78, 93, 117, 119, 134, 137, 143, 151, 183, 194, 211, 216, 232, 238, 270, 339, 348, 374, 388, 394, 398, 399, 404, 431, 445, 831, 847, 862, 906, 961, 967, 967, 989], "q = (1, 0, 1/2) ≡ (0, 1, 1/2)": [52, 52, 82, 82, 110, 110, 135, 135, 136, 136, 164, 164, 178, 178, 192, 192, 242, 242, 368, 368, 368, 368, 394, 394, 396, 396, 455, 455, 821, 821, 884, 884, 976, 976, 986, 986], "q = (0, 0, 1/2)": [55, 55, 61, 61, 85, 85, 106, 106, 149, 149, 157, 157, 170, 170, 214, 214, 297, 297, 359, 359, 374, 374, 396, 396, 400, 400, 431, 431, 809, 809, 857, 857, 953, 953, 1002, 1002], "q = (1/2, 1/2, 1/2)": [61, 61, 90, 90, 100, 100, 122, 122, 134, 134, 169, 169, 203, 203, 226, 226, 252, 252, 343, 343, 383, 383, 395, 395, 403, 403, 436, 436, 837, 837, 881, 881, 958, 958, 986, 986]}, "dispersion_cm-1": {"(ζ, 0, 0)": {"ζ = 0": [0, 0, 0, 77, 80, 101, 104, 126, 134, 138, 144, 169, 194, 197, 201, 239, 274, 295, 350, 372, 377, 379, 391, 398, 400, 401, 422, 428, 796, 858, 859, 946, 949, 951, 961, 983], "ζ = 1/2*": [59, 65, 67, 77, 100, 113, 115, 125, 143, 143, 147, 189, 203, 211, 216, 238, 239, 248, 343, 344, 379, 385, 392, 398, 406, 409, 417, 448, 837, 844, 861, 914, 962, 963, 971, 984], "ζ = 1": [44, 46, 77, 81, 97, 114, 115, 140, 143, 148, 155, 165, 175, 194, 196, 202, 212, 264, 361, 365, 369, 369, 375, 393, 405, 416, 435, 470, 807, 834, 884, 886, 962, 975, 976, 1009]}, "(0, ζ, 0)": {"ζ = 0": [0, 0, 0, 77, 80, 98, 101, 126, 134, 138, 144, 183, 188, 197, 201, 221, 274, 295, 350, 373, 377, 378, 391, 398, 401, 405, 422, 428, 796, 822, 859, 890, 949, 951, 983, 1017], "ζ = 1/2*": [35, 36, 71, 75, 78, 106, 112, 127, 138, 148, 159, 167, 184, 190, 203, 212, 240, 280, 359, 370, 371, 371, 383, 393, 407, 409, 424, 454, 802, 828, 874, 888, 955, 962, 980, 1014], "ζ = 1": [44, 46, 77, 81, 97, 114, 115, 140, 143, 148, 155, 165, 175, 194, 196, 202, 212, 264, 361, 365, 369, 369, 375, 393, 405, 416, 435, 470, 807, 834, 884, 886, 962, 975, 976, 1009]}, "(0, 0, ζ)": {"ζ = 0": [0, 0, 0, 80, 84, 98, 101, 126, 138, 143, 144, 169, 188, 194, 197, 201, 295, 297, 350, 372, 377, 378, 391, 398, 400, 401, 422, 434, 796, 822, 858, 859, 951, 961, 983, 1013], "ζ = 1/4*": [24, 33, 52, 76, 77, 97, 99, 120, 138, 145, 152, 165, 174, 185, 207, 209, 296, 297, 352, 367, 372, 384, 387, 399, 399, 401, 426, 434, 800, 818, 857, 858, 952, 957, 991, 1010], "ζ = 1/2": [55, 55, 61, 61, 85, 85, 106, 106, 149, 149, 157, 157, 170, 170, 214, 214, 297, 297, 359, 359, 374, 374, 396, 396, 400, 400, 431, 431, 809, 809, 857, 857, 953, 953, 1002, 1002]}}, "density_of_states": {"bin_width_cm-1": 100, "percent_of_modes": [13, 24, 12, 18, 10, 0, 0, 0, 11, 11, 1]}, "mean_frequency_cm-1": 386, "mean_frequency_by_element_cm-1": {"Cd": 123, "Cr": 446, "O": 436}, "debye_temperature_of_the_mean_frequency_K": 740, "widest_gap_cm-1": 326, "branch_groups": [{"branches": 18, "range_cm-1": [0, 297], "kinetic_energy_percent": {"O": 51, "Cd": 33, "Cr": 16}}, {"branches": 10, "range_cm-1": [339, 470], "kinetic_energy_percent": {"O": 87, "Cr": 12}}, {"branches": 8, "range_cm-1": [796, 1017], "kinetic_energy_percent": {"O": 75, "Cr": 25}}], "zero_point_energy_meV_per_atom": 71.7, "vibrational_free_energy_meV_per_atom": {"50 K": 71, "100 K": 69, "200 K": 57, "298 K": 38, "600 K": -57, "1000 K": -236}, "vibrational_entropy_J_per_K_mol_atoms": {"50 K": 2.3, "100 K": 7.0, "200 K": 15.6, "298 K": 22.3, "600 K": 36.8, "1000 K": 48.7}, "isochoric_heat_capacity_J_per_K_mol_atoms": {"50 K": 4.4, "100 K": 9.4, "200 K": 15.3, "298 K": 18.4, "600 K": 22.5, "1000 K": 24.0}, "isochoric_specific_heat_at_298_K_J_per_g_K": 0.484, "mean_on_site_force_constant_N_per_m": {"Cd": 133, "Cr": 981, "O": 263}, "rms_displacement_along_one_axis_at_298_K_Å": {"Cd": 0.102, "Cr": 0.091, "O": 0.12}, "rms_displacement_along_one_axis_at_0_K_Å": {"Cd": 0.04, "Cr": 0.041, "O": 0.065}, "rms_displacement_by_axis_at_298_K_Å": {"Cd": {"a": 0.104, "b": 0.11, "c": 0.09}, "Cr": {"a": 0.08, "b": 0.092, "c": 0.098}, "O": {"a": 0.116, "b": 0.124, "c": 0.121}}}, "ground_state": {"method": "r²SCAN", "program": "dft", "energy_above_hull_meV_per_atom": 0, "magnetic_order": "none"}, "notes_on_the_results": {"notes": ["The zone's boundary is listed only where a wave doubles the cell. The softest mode there has 76% of its kinetic energy on Cd and 16% on O. Cd moves furthest."]}, "run_times": {"this_property": ["r²SCAN single point (12 atoms, 192 k-points): 15 s on 4 vCPUs (AMD EPYC).", "r²SCAN single point, 74 runs: from 10 s (12 atoms, 192 k-points) to 3.7 min (48 atoms, 48 k-points) on 16 vCPUs, summing to 44 min.", "r²SCAN DFPT permittivity and Born charges with their ground state (12 atoms, 96 k-points, further k-points of its own for the field's response): 14 s on 16 vCPUs (AMD EPYC).", "phonopy, phonon spectrum and thermal properties from given force constants (12 atoms): 5 s on 4 vCPUs (Intel Xeon).", "phonopy, phonon density of states from given force constants (12 atoms): 2 s on 4 vCPUs (Intel Xeon).", "phonopy, phonon dispersion from given force constants (12 atoms): 1 s on 4 vCPUs (Intel Xeon).", "Together these used 12 vCPU-hours."]}}